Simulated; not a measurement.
{"formula": "CuNb3O8", "space_group": "P2_1/c", "property": "a calculation that gave no result", "of": "an insulator's gap by GW with its levels iterated, and r²SCAN's screening held", "method": {"name": "evGW₀, starting from the crystal as relaxed in r²SCAN", "program": "Our DFT code; VASP 6.6.1", "in_general": "The quasiparticle levels are put back into the Green's function until they reproduce themselves, while the orbitals and the screening stay r²SCAN's. That suits s and p semiconductors, and fails where r²SCAN's bands are poor. Spin–orbit coupling and phonons are left out. On nine simple solids it missed measured gaps, with phonons' effect removed, by 0.1 eV on average and 0.4 at worst. Our DFT code calculates the first step and VASP the further cycles. Our own scripts extrapolate the first step in plane waves and k-points, add the cycles' change, and interpolate onto denser bands."}, "notes": ["Its times may leave out other runs that it had begun."], "structure": {"cell": {"a": 7.523, "b": 5.047, "c": 15.314, "beta": 107.35}, "sites": [["Cu", "4e", 0.2409, 0.244, 0.0801], ["Nb", "4e", 0.0164, 0.7448, 0.1645], ["Nb", "4e", 0.2478, 0.7494, 0.4242], ["Nb", "4e", 0.4911, 0.2378, 0.3324], ["O", "4e", 0.0032, 0.0692, 0.0987], ["O", "4e", 0.0849, 0.581, 0.7844], ["O", "4e", 0.1475, 0.0734, 0.4527], ["O", "4e", 0.2349, 0.6025, 0.1549], ["O", "4e", 0.2782, 0.0781, 0.8452], ["O", "4e", 0.3507, 0.6028, 0.5387], ["O", "4e", 0.416, 0.0724, 0.2182], ["O", "4e", 0.4585, 0.5737, 0.8995]], "relaxed_in": "r²SCAN", "starting_structure": "a calculated one from the Materials Project"}, "notes_on_the_results": {"notes": ["It stopped with an error."]}, "run_times": {"this_calculation": ["Our DFT code, G₀W₀@r²SCAN quasiparticle energies with their ground state, 2 runs (48 atoms, 2 k-points): 96 s (1,472 bands, 100 eV screening cutoff) and 2.8 min (1,568 bands, 105 eV screening cutoff) on 4 vCPUs (Intel Xeon).", "Our DFT code, G₀W₀@r²SCAN quasiparticle energies with their ground state, 2 runs (48 atoms): 1.7 min (12 k-points, 1,472 bands, 100 eV screening cutoff) and 4.3 min (2 k-points, 5,495 bands, 260 eV screening cutoff) on 60 vCPUs (AMD EPYC).", "Our DFT code, G₀W₀@r²SCAN quasiparticle energies with their ground state, 2 runs (48 atoms): 34 s (6 k-points, 1,472 bands, 100 eV screening cutoff) and 94 s (2 k-points, 2,883 bands, 165 eV screening cutoff) on 16 vCPUs (AMD EPYC).", "Our DFT code, r²SCAN single point with band energies (48 atoms, 48 k-points, bands at 6 k-points): 24 s on 16 vCPUs (Intel Xeon)."]}}